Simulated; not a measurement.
{"material": "Sr₀.₅Pb₀.₅TiO₃/Ba₀.₅Pb₀.₅TiO₃ on Ba₀.₅Pb₀.₅TiO₃(001)", "family": "junctions of perovskite oxides", "design": {"substrate": "Ba0.5Pb0.5TiO3", "face": "001", "first": "Sr0.5Pb0.5TiO3", "second": "Ba0.5Pb0.5TiO3"}, "junction": "Sr₀.₅Pb₀.₅TiO₃/Ba₀.₅Pb₀.₅TiO₃ on Ba₀.₅Pb₀.₅TiO₃(001)", "structure": "perovskite", "substrate": "Ba₀.₅Pb₀.₅TiO₃", "face": "(001)", "method": {"program": "dft", "version": "0.2.0 for most permittivities and relaxations of superlattices", "settings": "PAW at 520 eV. Each layer is relaxed in r²SCAN as a strained bulk crystal. Its band edges are those of a dielectric-dependent hybrid, which is PBE0 with its share of exact exchange set once to the inverse of the layer's electronic permittivity in r²SCAN. r²SCAN adds the shifts from a finer k-mesh and from spin–orbit coupling. The potentials at the atoms of an r²SCAN superlattice line up the two layers, whose middles are held while the interfaces relax, and the barriers are the mean of its two interfaces'."}, "check_against_measurements": {"summary": "The barrier for holes was compared with five measured junctions (Schafranek et al., 2011; Treske et al., 2015; Baniecki et al., 2017; Kim et al., 2019; Hoffmann et al., 2026), which are too few for a verdict. Two of the five are photoemission values that their authors think 0.3 and 0.4 eV too small, and two more junctions were left out since laboratories disagree. Its mean error was 0.58 eV in a value, more than the measured values' mean size of 0.34 eV, and 0.43 eV in a change between two junctions, which beats predicting no change (0.73 eV) only through one of the five. Two barriers calculated as 1.1 eV were measured as 0.16 and 0.30 eV, and one calculated as −0.54 eV as 0.15 eV. HSE06, which hadn't been chosen beforehand, did better on the same five, with 0.37 eV in a value and 0.16 eV in a change. The barrier for electrons did worse than predicting no change, with a mean error of 1.2 eV on six junctions, whose values were derived from valence offsets and gaps, or from tunnelling fits that their authors call underestimates (Kim et al., 2017 and 2019; Cho et al., 2021). Alloys and the gaps are unchecked.", "properties": {"barrier for holes": {"bar": "missed, with too few cases, an error in a change of 0.43 eV, against a bar of 0.35 and 0.73 for predicting no change, and an error in a value of 0.58 eV, against a bar of 0.17", "least_change_taken_as_resolved": "0.75 eV"}}, "failed": {"barrier for electrons": "an error in a change of 0.83 eV, against a bar of 0.13 and 0.27 for predicting no change"}}, "warnings": "An alloy is one small ordered cell, the interfaces are undoped, and the atoms don't vibrate. Whether a layer could be grown, or would relax its strain, separate or take another structure, is untested. Each bulk layer keeps a centre of inversion, so a ferroelectric is calculated unpolarised. The superlattice's free planes can polarise. In five junctions with a titanate, barring their moves in the plane changed the r²SCAN line-up by up to 0.05 eV. Relaxed in the DFT code's r²SCAN, eleven alloys' lattice constants lay from 0.1% below to 0.8% above the interpolated ones, so an alloy's strains can be out by that much. Two B cations in equal amounts are in rock-salt order, whose gap may be far from a random alloy's. The layers share an AO plane at one interface and a BO₂ plane at the other, and the barriers are the mean of the two. Those planes leave no charge even where the cations' valences differ, so any electron gas is left out.", "definitions": "The barrier for electrons is the second layer's conduction edge less the first's, and that for holes is the first's valence edge less the second's. Of the four methods, the last is the result, and the only one that the check against measurements speaks of. The substrate only sets the lattice in the plane. Strain is positive under tension, against a lattice that in an alloy is interpolated linearly between calculated ones.", "barriers_from_the_first_layer_into_the_second_eV": {"r²SCAN": {"electrons": -0.143, "holes": 0.144}, "HSE06": {"electrons": -0.173, "holes": 0.156}, "dielectric-dependent hybrid": {"electrons": -0.179, "holes": 0.131}, "that hybrid with spin–orbit coupling": {"electrons": -0.182, "holes": 0.131}}, "calculated_alignment": "staggered (type II)", "layers": [{"material": "Sr₀.₅Pb₀.₅TiO₃", "is_an_ordered_model_of_an_alloy": true, "strains_along_the_cell_vectors_in_the_plane_percent": [1.12, 1.12], "principal_strains_in_the_plane_percent": [1.12, 1.12], "strain_along_the_growth_percent": -0.81, "mean_bonds_A": {"Ti–O": 1.973}, "mean_B_O_B_angles_degrees": {"in the plane": 174.2, "across the plane": 172.0}, "electronic_permittivity_r2scan": 6.55, "share_of_exact_exchange": 0.153, "orbitals_of_the_edges_r2scan": {"valence": {"O 2p": 0.744, "Pb 6s": 0.253}, "conduction": {"O 2p": 0.005, "Ti 3d": 0.994}}, "gap_eV": {"r²SCAN": 1.847, "HSE06": 2.666, "dielectric-dependent hybrid": 2.634, "that hybrid with spin–orbit coupling": 2.604}, "structure_before_relaxing_A": {"symbols": ["O", "O", "O", "O", "O", "O", "O", "O", "O", "O", "O", "O", "Ti", "Ti", "Ti", "Ti", "Sr", "Pb", "Sr", "Pb"], "cell": [[5.606, 0.0, 0.0], [0.0, 5.606, 0.0], [0.0, 0.0, 7.78786]], "positions": [[1.26135, 1.54165, -0.194706], [4.06435, 1.26135, 0.194706], [1.54165, 4.34465, -0.194706], [4.34465, 4.06435, 0.194706], [0.280286, 0.0, 1.946965], [2.522714, 2.803, 1.946965], [1.26135, 1.54165, 4.088636], [4.06435, 1.26135, 3.699224], [1.54165, 4.34465, 4.088636], [4.34465, 4.06435, 3.699224], [-0.280286, 0.0, 5.840895], [3.083286, 2.803, 5.840895], [0.0, 0.0, 0.0], [2.803, 2.803, 0.0], [0.0, 0.0, 3.89393], [2.803, 2.803, 3.89393], [2.803, 0.0, 1.946965], [0.0, 2.803, 1.946965], [2.803, 0.0, 5.840895], [0.0, 2.803, 5.840895]]}, "structure_after_relaxing_A": {"symbols": ["O", "O", "O", "O", "O", "O", "O", "O", "O", "O", "O", "O", "Ti", "Ti", "Ti", "Ti", "Sr", "Pb", "Sr", "Pb"], "cell": [[5.606, 0.0, 0.0], [0.0, 5.606, 0.0], [0.0, 0.0, 7.776577]], "positions": [[1.416687, 1.386384, 7.67527], [4.18844, 1.385496, 0.09494], [1.41756, 4.220504, 7.681637], [4.189313, 4.219616, 0.101307], [0.140069, 0.004414, 1.944144], [2.67168, 2.798514, 1.944144], [1.416687, 1.386384, 3.989595], [4.18844, 1.385496, 3.793349], [1.41756, 4.220504, 3.983228], [4.189313, 4.219616, 3.786981], [5.465931, -0.004414, 5.832433], [2.93432, 2.807486, 5.832433], [0.0, -0.0, 0.0], [2.803, 2.803, 0.0], [0.0, -0.0, 3.888288], [2.803, 2.803, 3.888288], [2.794613, 0.000799, 1.944144], [-0.023188, 2.803577, 1.944144], [2.811387, -0.000799, 5.832433], [0.023188, 2.802423, 5.832433]]}}, {"material": "Ba₀.₅Pb₀.₅TiO₃", "is_an_ordered_model_of_an_alloy": true, "strains_along_the_cell_vectors_in_the_plane_percent": [0.0, 0.0], "principal_strains_in_the_plane_percent": [0.0, 0.0], "strain_along_the_growth_percent": 0.01, "mean_bonds_A": {"Ti–O": 1.982}, "mean_B_O_B_angles_degrees": {"in the plane": 179.4, "across the plane": 179.9}, "electronic_permittivity_r2scan": 6.74, "share_of_exact_exchange": 0.148, "orbitals_of_the_edges_r2scan": {"valence": {"O 2p": 0.748, "Pb 6s": 0.251}, "conduction": {"Ti 3d": 0.998}}, "gap_eV": {"r²SCAN": 1.847, "HSE06": 2.648, "dielectric-dependent hybrid": 2.587, "that hybrid with spin–orbit coupling": 2.553}, "structure_before_relaxing_A": {"symbols": ["O", "O", "O", "O", "O", "O", "O", "O", "O", "O", "O", "O", "Ti", "Ti", "Ti", "Ti", "Ba", "Pb", "Ba", "Pb"], "cell": [[5.606, 0.0, 0.0], [0.0, 5.606, 0.0], [0.0, 0.0, 7.929]], "positions": [[1.26135, 1.54165, -0.198202], [4.06435, 1.26135, 0.198202], [1.54165, 4.34465, -0.198202], [4.34465, 4.06435, 0.198202], [0.280332, 0.0, 1.98225], [2.522668, 2.803, 1.98225], [1.26135, 1.54165, 4.162702], [4.06435, 1.26135, 3.766298], [1.54165, 4.34465, 4.162702], [4.34465, 4.06435, 3.766298], [-0.280332, 0.0, 5.94675], [3.083332, 2.803, 5.94675], [0.0, 0.0, 0.0], [2.803, 2.803, 0.0], [0.0, 0.0, 3.9645], [2.803, 2.803, 3.9645], [2.803, 0.0, 1.98225], [0.0, 2.803, 1.98225], [2.803, 0.0, 5.94675], [0.0, 2.803, 5.94675]]}, "structure_after_relaxing_A": {"symbols": ["O", "O", "O", "O", "O", "O", "O", "O", "O", "O", "O", "O", "Ti", "Ti", "Ti", "Ti", "Ba", "Pb", "Ba", "Pb"], "cell": [[5.606, 0.0, 0.0], [0.0, 5.606, 0.0], [0.0, 0.0, 7.929415]], "positions": [[1.393772, 1.409474, 7.927775], [4.212473, 1.409285, 0.001633], [1.393527, 4.196715, 7.927782], [4.212228, 4.196526, 0.00164], [0.00207, -0.000208, 1.982354], [2.800122, 2.803339, 1.982354], [1.393772, 1.409474, 3.966347], [4.212473, 1.409285, 3.963074], [1.393527, 4.196715, 3.96634], [4.212228, 4.196526, 3.963067], [5.60393, 0.000208, 5.947061], [2.805878, 2.802661, 5.947061], [-0.0, -0.0, 0.0], [2.803, 2.803, 0.0], [-0.0, -0.0, 3.964707], [2.803, 2.803, 3.964707], [2.803211, 1.5e-05, 1.982354], [0.0004, 2.803032, 1.982354], [2.802789, -1.5e-05, 5.947061], [-0.0004, 2.802968, 5.947061]]}}], "superlattice": {"thicknesses_A": {"Ba₀.₅Pb₀.₅TiO₃": 21.8, "Sr₀.₅Pb₀.₅TiO₃": 25.3}, "atoms_held": [1, 3, 6, 8, 11, 14, 17, 20, 23, 26, 29, 31, 34, 36, 39, 42, 45, 48, 51, 53, 56, 59, 63, 66, 70, 73, 76, 79, 82, 85, 89, 92, 95, 98, 102, 105, 108, 111, 115, 118], "structure_before_relaxing_A": {"symbols": ["O", "O", "O", "O", "O", "O", "O", "O", "O", "O", "O", "O", "O", "O", "O", "O", "O", "O", "O", "O", "O", "O", "O", "O", "O", "O", "O", "O", "O", "O", "O", "O", "O", "Ti", "Ti", "Ti", "Ti", "Ti", "Ti", "Ti", "Ti", "Ti", "Ti", "Ti", "Ba", "Ba", "Ba", "Pb", "Pb", "Pb", "Ba", "Ba", "Pb", "Pb", "Pb", "O", "O", "O", "O", "O", "O", "O", "O", "O", "O", "O", "O", "O", "O", "O", "O", "O", "O", "O", "O", "O", "O", "O", "O", "O", "O", "O", "O", "O", "O", "O", "O", "O", "O", "O", "O", "O", "O", "O", "Ti", "Ti", "Ti", "Ti", "Ti", "Ti", "Ti", "Ti", "Ti", "Ti", "Ti", "Ti", "Ti", "Sr", "Sr", "Sr", "Pb", "Pb", "Pb", "Sr", "Sr", "Sr", "Sr", "Pb", "Pb", "Pb"], "cell": [[5.606, 0.0, 0.0], [0.0, 5.606, 0.0], [0.0, 0.0, 47.079766]], "positions": [[1.393772, 1.409474, 47.078127], [1.393772, 1.409474, 7.927775], [1.393772, 1.409474, 15.85719], [4.212473, 1.409285, 7.931048], [4.212473, 1.409285, 15.860463], [1.393527, 4.196715, 47.078134], [1.393527, 4.196715, 7.927782], [1.393527, 4.196715, 15.857197], [4.212228, 4.196526, 7.931055], [4.212228, 4.196526, 15.86047], [0.00207, 5.605792, 1.982354], [0.00207, 5.605792, 9.911769], [0.00207, 5.605792, 17.841184], [2.800122, 2.803339, 1.982354], [2.800122, 2.803339, 9.911769], [2.800122, 2.803339, 17.841184], [1.393772, 1.409474, 3.966347], [1.393772, 1.409474, 11.895762], [1.393772, 1.409474, 19.825177], [4.212473, 1.409285, 3.963074], [4.212473, 1.409285, 11.892489], [4.212473, 1.409285, 19.821904], [1.393527, 4.196715, 3.96634], [1.393527, 4.196715, 11.895755], [1.393527, 4.196715, 19.82517], [4.212228, 4.196526, 3.963067], [4.212228, 4.196526, 11.892482], [4.212228, 4.196526, 19.821897], [5.60393, 0.000208, 5.947061], [5.60393, 0.000208, 13.876476], [2.805878, 2.802661, 5.947061], [2.805878, 2.802661, 13.876476], [2.805878, 2.802661, 21.805891], [-0.0, -0.0, 0.0], [-0.0, -0.0, 7.929415], [-0.0, -0.0, 15.85883], [2.803, 2.803, 7.929415], [2.803, 2.803, 15.85883], [-0.0, -0.0, 3.964707], [-0.0, -0.0, 11.894122], [-0.0, -0.0, 19.823537], [2.803, 2.803, 3.964707], [2.803, 2.803, 11.894122], [2.803, 2.803, 19.823537], [2.803211, 1.5e-05, 1.982354], [2.803211, 1.5e-05, 9.911769], [2.803211, 1.5e-05, 17.841184], [0.0004, 2.803032, 1.982354], [0.0004, 2.803032, 9.911769], [0.0004, 2.803032, 17.841184], [2.802789, 5.605985, 5.947061], [2.802789, 5.605985, 13.876476], [5.6056, 2.802968, 5.947061], [5.6056, 2.802968, 13.876476], [5.6056, 2.802968, 21.805891], [1.416687, 1.386384, 23.648729], [1.416687, 1.386384, 31.425306], [1.416687, 1.386384, 39.201883], [4.18844, 1.385496, 23.844976], [4.18844, 1.385496, 31.621553], [4.18844, 1.385496, 39.39813], [4.18844, 1.385496, 0.09494], [1.41756, 4.220504, 23.655096], [1.41756, 4.220504, 31.431673], [1.41756, 4.220504, 39.20825], [4.189313, 4.219616, 23.851343], [4.189313, 4.219616, 31.62792], [4.189313, 4.219616, 39.404497], [4.189313, 4.219616, 0.101307], [0.140069, 0.004414, 25.69418], [0.140069, 0.004414, 33.470757], [0.140069, 0.004414, 41.247334], [2.67168, 2.798514, 25.69418], [2.67168, 2.798514, 33.470757], [2.67168, 2.798514, 41.247334], [1.416687, 1.386384, 27.739631], [1.416687, 1.386384, 35.516208], [1.416687, 1.386384, 43.292785], [4.18844, 1.385496, 27.543385], [4.18844, 1.385496, 35.319962], [4.18844, 1.385496, 43.096539], [1.41756, 4.220504, 27.733264], [1.41756, 4.220504, 35.509841], [1.41756, 4.220504, 43.286418], [4.189313, 4.219616, 27.537017], [4.189313, 4.219616, 35.313594], [4.189313, 4.219616, 43.090171], [5.465931, 5.601586, 21.805892], [5.465931, 5.601586, 29.582469], [5.465931, 5.601586, 37.359046], [5.465931, 5.601586, 45.135623], [2.93432, 2.807486, 29.582469], [2.93432, 2.807486, 37.359046], [2.93432, 2.807486, 45.135623], [-0.0, -0.0, 23.750036], [-0.0, -0.0, 31.526613], [-0.0, -0.0, 39.30319], [2.803, 2.803, 23.750036], [2.803, 2.803, 31.526613], [2.803, 2.803, 39.30319], [2.803, 2.803, 0.0], [-0.0, -0.0, 27.638324], [-0.0, -0.0, 35.414901], [-0.0, -0.0, 43.191478], [2.803, 2.803, 27.638324], [2.803, 2.803, 35.414901], [2.803, 2.803, 43.191478], [2.794613, 0.000799, 25.69418], [2.794613, 0.000799, 33.470757], [2.794613, 0.000799, 41.247334], [5.582812, 2.803577, 25.69418], [5.582812, 2.803577, 33.470757], [5.582812, 2.803577, 41.247334], [2.811387, 5.605201, 21.805892], [2.811387, 5.605201, 29.582469], [2.811387, 5.605201, 37.359046], [2.811387, 5.605201, 45.135623], [0.023188, 2.802423, 29.582469], [0.023188, 2.802423, 37.359046], [0.023188, 2.802423, 45.135623]]}, "structure_after_relaxing_A": {"symbols": ["O", "O", "O", "O", "O", "O", "O", "O", "O", "O", "O", "O", "O", "O", "O", "O", "O", "O", "O", "O", "O", "O", "O", "O", "O", "O", "O", "O", "O", "O", "O", "O", "O", "Ti", "Ti", "Ti", "Ti", "Ti", "Ti", "Ti", "Ti", "Ti", "Ti", "Ti", "Ba", "Ba", "Ba", "Pb", "Pb", "Pb", "Ba", "Ba", "Pb", "Pb", "Pb", "O", "O", "O", "O", "O", "O", "O", "O", "O", "O", "O", "O", "O", "O", "O", "O", "O", "O", "O", "O", "O", "O", "O", "O", "O", "O", "O", "O", "O", "O", "O", "O", "O", "O", "O", "O", "O", "O", "O", "Ti", "Ti", "Ti", "Ti", "Ti", "Ti", "Ti", "Ti", "Ti", "Ti", "Ti", "Ti", "Ti", "Sr", "Sr", "Sr", "Pb", "Pb", "Pb", "Sr", "Sr", "Sr", "Sr", "Pb", "Pb", "Pb"], "cell": [[5.606, 0.0, 0.0], [0.0, 5.606, 0.0], [0.0, 0.0, 47.079766]], "positions": [[1.458497, 1.383953, 47.042921], [1.393772, 1.409474, 7.927775], [1.330854, 1.420489, 15.864554], [4.212473, 1.409285, 7.931048], [4.151789, 1.416516, 15.860349], [1.487095, 4.212303, 47.043716], [1.393527, 4.196715, 7.927782], [1.345992, 4.215309, 15.859681], [4.212228, 4.196526, 7.931055], [4.16043, 4.201869, 15.863351], [0.022424, 5.561781, 1.992109], [0.00207, 5.605792, 9.911769], [-0.00815, 5.648009, 17.844512], [2.903109, 2.801746, 1.986401], [2.800122, 2.803339, 9.911769], [2.688105, 2.801778, 17.852033], [1.445335, 1.397279, 3.977846], [1.393772, 1.409474, 11.895762], [1.325591, 1.422491, 19.857988], [4.257965, 1.382194, 3.966027], [4.212473, 1.409285, 11.892489], [4.123603, 1.395834, 19.85497], [1.45838, 4.189174, 3.978362], [1.393527, 4.196715, 11.895755], [1.365799, 4.244557, 19.86467], [4.281323, 4.179815, 3.957758], [4.212228, 4.196526, 11.892482], [4.146753, 4.222368, 19.855134], [5.602726, -0.029554, 5.956575], [5.60393, 0.000208, 13.876476], [2.885368, 2.805574, 5.947722], [2.805878, 2.802661, 13.876476], [2.705932, 2.80863, 21.787137], [-0.084521, 0.046394, -0.00554], [0.0, 0.0, 7.929415], [0.078295, -0.025728, 15.873299], [2.803, 2.803, 7.929415], [2.919896, 2.794451, 15.854913], [-0.079968, 0.039656, 3.960617], [0.0, 0.0, 11.894122], [0.082582, -0.044877, 19.849927], [2.665214, 2.813545, 3.972807], [2.803, 2.803, 11.894122], [2.95104, 2.791335, 19.84149], [2.758075, 0.012656, 1.978416], [2.803211, 1.5e-05, 9.911769], [2.847682, -0.01283, 17.857405], [-0.232721, 2.912757, 2.011707], [0.0004, 2.803032, 9.911769], [0.225703, 2.704822, 17.829969], [2.77642, 5.613145, 5.956635], [2.802789, 5.605985, 13.876476], [5.468753, 2.859398, 5.968246], [5.6056, 2.802968, 13.876476], [5.831351, 2.699788, 21.767392], [1.320503, 1.431866, 23.717217], [1.416687, 1.386384, 31.425306], [1.465668, 1.379291, 39.222923], [4.093564, 1.367162, 23.756904], [4.18844, 1.385496, 31.621553], [4.226269, 1.366584, 39.371206], [4.238993, 1.360651, -0.007003], [1.397317, 4.273309, 23.716734], [1.41756, 4.220504, 31.431673], [1.475737, 4.217911, 39.223865], [4.146966, 4.224427, 23.757938], [4.189313, 4.219616, 31.62792], [4.24348, 4.209893, 39.381504], [4.28551, 4.17726, 0.007588], [0.005142, 0.050272, 25.686893], [0.140069, 0.004414, 33.470757], [0.116142, -0.029699, 41.247675], [2.655781, 2.80984, 25.682231], [2.67168, 2.798514, 33.470757], [2.851822, 2.794649, 41.2474], [1.323129, 1.430902, 27.681072], [1.416687, 1.386384, 35.516208], [1.463539, 1.379355, 43.226647], [4.100246, 1.367757, 27.592684], [4.18844, 1.385496, 35.319962], [4.217136, 1.340359, 43.153389], [1.390989, 4.268433, 27.687534], [1.41756, 4.220504, 35.509841], [1.505815, 4.237221, 43.221131], [4.149805, 4.221845, 27.588868], [4.189313, 4.219616, 35.313594], [4.27639, 4.185717, 43.152942], [5.545256, 5.649042, 21.783798], [5.485184, 5.631745, 29.583723], [5.465931, 5.601586, 37.359046], [5.614754, 5.559694, 45.138224], [2.816009, 2.806666, 29.577854], [2.93432, 2.807486, 37.359046], [2.941215, 2.79948, 45.13943], [0.091935, -0.04908, 23.737281], [0.0, 0.0, 31.526613], [-0.09677, 0.020326, 39.313671], [2.946685, 2.786804, 23.738149], [2.803, 2.803, 31.526613], [2.69083, 2.811259, 39.291548], [2.659667, 2.815077, -0.004183], [0.080637, -0.040393, 27.638732], [0.0, 0.0, 35.414901], [-0.086815, 0.036725, 43.184712], [2.948389, 2.788078, 27.634575], [2.803, 2.803, 35.414901], [2.64832, 2.813941, 43.190822], [2.886195, -0.033131, 25.68446], [2.794613, 0.000799, 33.470757], [2.712897, 0.017612, 41.243864], [5.822801, 2.684463, 25.68057], [5.582812, 2.803577, 33.470757], [5.367495, 2.87466, 41.256336], [2.88921, 5.581532, 21.800644], [2.856404, 5.592839, 29.584109], [2.811387, 5.605201, 37.359046], [2.722747, 5.630044, 45.123938], [0.16569, 2.747684, 29.584516], [0.023188, 2.802423, 37.359046], [-0.213421, 2.902011, 45.16117]]}}, "run_times": ["r²SCAN relaxation of a strained layer in the DFT code, 4 runs (20 atoms): 27 to 122 s each on 16 vCPUs (AMD EPYC, Intel Xeon).", "r²SCAN bands and permittivity of a strained layer in the DFT code, 2 runs (20 atoms): 68 to 82 s each on 16 vCPUs (AMD EPYC).", "r²SCAN, HSE06, dielectric-dependent hybrid and spin–orbit levels of a strained layer in the DFT code, 2 runs (20 atoms): 197 to 299 s each on 16 vCPUs (AMD EPYC, Intel Xeon).", "r²SCAN relaxation of the superlattice (120 atoms): 372 s on 16 vCPUs (Intel Xeon)."]}